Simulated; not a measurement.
{"formula": "BeThN2", "space_group": "Cmcm", "property": "spin–orbit splittings at the band edges", "method": {"name": "r²SCAN with spin–orbit coupling", "program": "dft", "known_error": "In our tests on 11 semiconductors with no atom heavier than tellurium, r²SCAN's split-off energies were typically 5% under the measured ones (in Carrier and Wei, arXiv:cond-mat/0403409), while its gaps are usually too narrow, and its spin splittings have had only one test against measurement (Sakano et al., arXiv:1205.3005)."}, "notes": ["The bands, and so the gap, were made self-consistent with spin–orbit coupling, with no atom moved.", "The crystal has an inversion, which with time reversal keeps every level twofold, so no band's spins are split.", "Coordinates of k are in the reciprocal axes of the conventional cell."], "caution": "Some of these results are doubtful; see the notes after them.", "values": {"r²SCAN_gap_without_the_coupling_eV": 0.18, "r²SCAN_gap_with_the_coupling_eV": 0.1, "valence_top_at": "zone-boundary point k = (0.5, 0.5, 0)", "conduction_bottom_at": "zone-boundary point k = (0, 1, 0)", "valence_spin_splitting_meV": 0, "valence_spin_splitting_coefficient_α_eV_Å": 0, "conduction_spin_splitting_meV": 0, "conduction_spin_splitting_coefficient_α_eV_Å": 0}, "structure": {"cell": {"a": 3.359, "b": 10.612, "c": 5.293}, "sites": [["Be", "4c", 0, 0.0936, 0.25], ["Th", "4c", 0, 0.3675, 0.25], ["N", "4a", 0, 0, 0], ["N", "4c", 0, 0.6984, 0.25]], "relaxed_in": "r²SCAN", "starting_structure": "a calculated one from the Alexandria database"}, "ground_state": {"method": "r²SCAN", "program": "dft", "energy_above_hull_meV_per_atom": 21, "magnetic_order": "none"}, "notes_on_the_results": {"notes": ["In so narrow a gap the coupling may have inverted the bands, which this calculation doesn't check.", "Without the coupling, neither edge is a threefold level that lies clear of the other bands, so no split-off energy is given.", "The remaining notes are on the crystal's structure and ground state.", "In r²SCAN, a gap as narrow as this crystal's is often half the real one, or less."]}, "run_times": {"this_property": ["r²SCAN+SOC single point with band energies (8 atoms, 160 k-points, with a search for the band edges over many further k-points): 11 s on 16 vCPUs (Intel Xeon)."]}}